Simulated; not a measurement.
{"title": "Selective deposition: a molecule's loss from a full layer of SiMe₂(NMe₂)₂ [bis(dimethylamino)dimethylsilane] on amorphous Al₂O₃ with 7.2 OH per nm², by H₂O [water]", "notation": "A star marks what is bound to the surface. Where an atom or a bond is called the face's, it may be the layer's.", "scope": "Only a few sorts of loss were searched, and “the by-product” is whatever leaves the layer. No other isomer of what leaves was searched.", "series": [{"series": "Selective deposition: a molecule's loss from a layer of SiMe₂(NMe₂)₂ [bis(dimethylamino)dimethylsilane] on each surface, by H₂O [water]", "what_changes": "the surface"}, {"series": "Selective deposition: a molecule's loss from a layer of each inhibitor on amorphous Al₂O₃ with 7.2 OH per nm², by H₂O [water]", "what_changes": "the inhibitor"}, {"series": "Selective deposition: a molecule's loss from a layer of SiMe₂(NMe₂)₂ [bis(dimethylamino)dimethylsilane] on amorphous Al₂O₃ with 7.2 OH per nm², by each co-reactant", "what_changes": "the co-reactant"}], "method": {"slab": "The slab was cut from a glass that the learned potential PET-MAD-S 1.6 quenched from the melt, and that r²SCAN+rVV10 relaxed to zero stress. Its lower part is held, and carries three split water molecules. That potential placed the water, and annealed the slab, and r²SCAN+rVV10 then chose among several forms. It carries a layer of SiC₄H₁₂N from SiMe₂(NMe₂)₂, held by Si–O bonds, in place of some of the face's H (SiMe₂(NMe₂)₂ + H* → SiC₄H₁₂N* + C₂H₇N), with 2 in the cell, or 1.8 per nm². Learned potentials proposed that packing, and it's full by our own criterion. For each sort of loss up to three molecules were tried, from the half that the potential finds better held (or the nearest pairs, for a disulfide), and the easiest is given. A weaker one may go sooner, and the last ones later. For this record DFT relaxed all but the 52 held atoms of the slab's 145 (Al₃₆Si₂C₈H₃₆N₂O₆₁), in a periodic cell of 10.36 by 10.70 Å at 90° (1.11 nm²) that is 30 Å high.", "dft": "Plane-wave PAW DFT, with a cutoff of 540 eV (around which the plane waves fade out), the Γ point alone, Gaussian smearing of 0.01 eV and a dipole correction. Each gas is one molecule in a box, at the same cutoff. Structures were converged on r²SCAN+rVV10's own forces, to 0.03 eV/Å unless a doubt says otherwise, by our optimiser, in which a learned potential only chooses the next point. Each energy is then a single point with a search for lower electronic states, magnetic ones included. The values in HSE06-D3(BJ), optB88-vdW, rev-vdW-DF2 and ωB97M-V are such single points on r²SCAN+rVV10's structures, and not those methods' own minima or saddles.", "search_for_poses": "The bound state is the lowest unreacted one that the searches for reactions met, so only places near the reacting sites were tried.", "search_for_reactions": "The sorts of reaction were chosen by rule, from the molecule's groups and the face's sites. Each was searched with the potential PET-MAD (PET-MAD-S 1.6, learned from r²SCAN without spin), with D3(BJ) added, from many docked starts at a few sites of each kind, by climbing from half-made bonds and by driving them. DFT followed the likeliest paths of the likeliest sorts, going by their tops and by how firmly their products are held. A product is its own path's, and a lower one may lie at another site. A saddle has a negative curvature in DFT, and was followed down on both sides. No barrier was searched for between the gas, the bound state and a path's own start. A lower path, or another reaction altogether, may exist.", "warnings": "The optimiser's points go through the program's interface for dynamics, which can warn of a trajectory's energy whenever the search jumps to an unrelated structure. A real change of electronic state at a given structure shows against its single point, and is then listed as a doubt.", "states": "All of these are r²SCAN+rVV10's, unless a key names another method. An atom's number is its place in the cell, and a bonded neighbour is any atom within about 1.3 times the sum of the covalent radii, which at a saddle can be a mere contact. Energies count from the surface before the step, with any arriving gas far away. An imaginary wavenumber is from DFT's curvature along a direction that the optimiser's model gave, so its size is a lower limit. A slab's gap and edges are those of the whole thin slab at its k-points, surface states and underside included, so they aren't the material's own. Where a molecule has no bound empty level, its LUMO is a state of its box. The dipole is the whole cell's, and is positive where its positive end is on top. Lists of vibrations hold the other atoms still, and so can give a smaller imaginary one. Positions are those of the molecule and the atoms that hold it, with the vacuum along +z."}, "known_errors": ["This method's transition states missed our check against measurements: r²SCAN+rVV10 put 18 of 19, mostly of small molecules on silicon and metals, lower against the gas than experiments do, and was off by 0.38 eV on average (76% of their mean size, or 3.7 decades in a rate at 250 °C), and rev-vdW-DF2 by 0.30 eV (59%). A second check judged r²SCAN+rVV10's mean errors by pass marks that we fixed beforehand. Its measurements are mostly of small molecules, and its desorptions mostly of weakly bound ones, near 200 K. The 55 free-energy barriers to desorption from metals were 22% off, mostly too high, which passes, but is no better than guessing one value for all (rev-vdW-DF2 was 30% off, mostly too low, and misses). Without Au and Ag r²SCAN+rVV10's error is 32%, which would miss. The 31 on bare oxides and graphite were 18% off, which passes (rev-vdW-DF2 was 29% off, and misses). The 20 prefactors of desorption were 1.5 decades off, mostly too high, which only just passes, but is no better than guessing one value for all. The 16 free-energy barriers to a first reaction on metals were 26% off, mostly too low, which misses (rev-vdW-DF2 was 26% off, mostly too low, and misses). The 14 free-energy barriers to a layer's decomposition on metals were 51% off, mostly too high, which misses, and is no better than guessing one value for all (rev-vdW-DF2 was 50% off, and misses). The worst was four times too high, in a perfect layer that left its fragments no free site, and 3 more layers gave no value. The 10 chances that a precursor reacts at a collision were 4.2 decades off, too high in 8, which misses, and is no better than guessing one value for all (rev-vdW-DF2 was 4.0 decades off, too high in 8, and misses). About half of those references are our estimates from the dose that saturates a face, whereas the calculation is for its best site. The 12 chances that H₂ or CH₄ reacts at a collision with a metal were 1.6 decades off, too high in 12, which passes (rev-vdW-DF2 was 1.0 decades off, too high in 10, and passes). The 43 full layers' densities were 27% off, which misses. On metals the outcome was right for 42 of 43 molecules that react on heating, and 18 of 27 that leave whole, which misses. Another 5 of its slowest cases hadn't ended. No rate was checked for a precursor of Mo, Ru or Hf, on a native oxide, or for any precursor on a layer.", "Outside the rates, energies are electronic ones, extrapolated to no smearing, with no zero-point, thermal or entropy terms and no spin–orbit coupling. They hold for this slab and coverage, and the slab's size wasn't varied for this case.", "The layer is one small, perfect patch, and its neighbours' rearranging adds noise to every energy. A molecule beside a gap, a step or an earlier loss may go much sooner. One that has made further bonds to the face or to its neighbours, which this layer leaves out, may go much later.", "These are calculated steps on ideal slabs, and no forecast of whether or where a film grows, even where the methods agree. A rule that we built on such steps called 22 of 50 published cases of selective deposition rightly (44%), where always saying “no selectivity” gets 25.", "The Al₂O₃ slab isn't in its lowest form. The values here count from the slab as it was prepared, unless they say otherwise."], "doubts": ["This is one patch of 1.1 nm² of one glass, whose sites differ from each other and from other patches'.", "Some of these results are doubtful; see the notes after them."], "binding": {"value": {"quantity": "adsorption energy, which is negative where it binds. With its sign turned it's the barrier to desorption, if none lies in the way of adsorption", "eV": {"r²SCAN+rVV10": -0.88, "HSE06-D3(BJ)": -0.73, "optB88-vdW": -0.77, "rev-vdW-DF2": -0.7, "ωB97M-V": -0.86}, "agreement": "The slab's 5 methods with dispersion agree on the sign, and span 0.18 eV, or 20% of r²SCAN+rVV10's value."}, "held_by": "1 bond between its O and the face's Al and 1 hydrogen bond between its H and the face's O", "shortest_distances_Å": {"its O to the face's Al": 2.19, "its H to the face's O": 1.67}, "its_most_stretched_bond": "O–H, by 4%", "states": {"the surface alone": {"bonded_neighbours_Å": {"Al63": "O66 1.78, O48 1.82, O79 1.82, O77 1.85, O52 1.97", "O105": "H106 0.96, Al75 1.73"}, "bader_charges_e": {"Al63": 2.6, "O105": -1.43}, "gap_eV": {"r²SCAN+rVV10": 3.35, "HSE06-D3(BJ)": 4.24}, "band_edges_from_the_vacuum_eV": {"r²SCAN+rVV10": {"highest_filled": -5.26, "lowest_empty": -1.91}, "HSE06-D3(BJ)": {"highest_filled": -5.93, "lowest_empty": -1.68}}, "dipole_e_Å": -0.12}, "the free molecule": {"bonded_neighbours_Å": {"O146": "H147 0.96, H148 0.96", "H148": "O146 0.96"}, "bader_charges_e": {"O146": -1.13, "H148": 0.57}, "homo_lumo_gap_eV": {"r²SCAN+rVV10": 7.22, "HSE06-D3(BJ)": 7.97}}, "the bound molecule": {"bonded_neighbours_Å": {"Al63": "O66 1.78, O79 1.82, O77 1.89, O48 1.91, O52 1.97, O146 2.19", "O105": "H106 0.96, Al75 1.76", "O146": "H147 0.96, H148 1.00, Al63 2.19", "H148": "O146 1.00"}, "bader_charges_e": {"Al63": 2.6, "O105": -1.41, "O146": -1.27, "H148": 0.64, "sum over the atoms from the gas": -0.05}, "gap_eV": {"r²SCAN+rVV10": 3.69, "HSE06-D3(BJ)": 4.59}, "dipole_e_Å": 0.14}}, "vibrations": {"method": "r²SCAN+rVV10, harmonic, with imaginary wavenumbers written as negative", "moving_atoms": "H3O2", "zero_point_energy_less_the_reactants_eV": 0.13, "wavenumbers_per_cm": [3835, 3789, 3080, 1640, 1024, 754, 648, 560, 486, 393, 327, 233, 201, 194, 171]}, "positions_Å": "O48 -0.66 12.00 12.25; O52 2.26 12.14 13.22; Al63 0.41 11.89 13.84; O66 0.91 10.20 13.55; Al75 -1.38 13.21 15.82; O77 -1.14 11.65 14.90; O79 0.20 13.63 14.32; O105 -0.25 13.20 17.17; H106 0.18 14.04 17.36; O146 1.44 11.74 15.76; H147 1.48 10.82 16.03; H148 0.91 12.23 16.46"}, "reactions": [{"sort": "the group's replacement by the co-reactant", "equation": "C₄H₁₂NOSi* + H₂O → C₄H₁₃NOSi + OH*", "reacting_bonds": {"where_the_path's_search_began": "at an Al atom bonded to five O, for the first molecule that was tried", "bonds_to_form": ["H147–O108", "O146–Al73"], "bonds_to_break": ["O146–H147"], "bonds_free_to_break_or_stay": ["O108–Al73"]}, "outcome": "One saddle was found on the path.", "values": [{"quantity": "barrier, from the bound molecule to the highest saddle", "eV": {"r²SCAN+rVV10": 1.18, "HSE06-D3(BJ)": 1.2, "optB88-vdW": 1.18, "rev-vdW-DF2": 1.14, "ωB97M-V": 1.27}, "agreement": "The slab's 5 methods with dispersion span 0.13 eV, or 11% of r²SCAN+rVV10's value."}, {"quantity": "energy of the highest saddle, from the reactants apart", "eV": {"r²SCAN+rVV10": 0.3, "HSE06-D3(BJ)": 0.47, "optB88-vdW": 0.41, "rev-vdW-DF2": 0.44, "ωB97M-V": 0.41}, "agreement": "The slab's 5 methods with dispersion agree on the sign, and span 0.17 eV, or 57% of r²SCAN+rVV10's value."}, {"quantity": "reaction energy with all the products on the surface, from the reactants apart", "eV": {"r²SCAN+rVV10": 0.27, "HSE06-D3(BJ)": 0.42, "optB88-vdW": 0.39, "rev-vdW-DF2": 0.43, "ωB97M-V": 0.29}, "agreement": "The slab's 5 methods with dispersion agree on the sign, and span 0.16 eV, or 59% of r²SCAN+rVV10's value."}, {"quantity": "reaction energy with the by-product in the gas, from the reactants apart", "eV": {"r²SCAN+rVV10": 0.99, "HSE06-D3(BJ)": 1.11, "optB88-vdW": 1.17, "rev-vdW-DF2": 0.95, "ωB97M-V": 1.06}, "agreement": "The slab's 5 methods with dispersion agree on the sign, and span 0.22 eV, or 22% of r²SCAN+rVV10's value."}, {"quantity": "desorption energy of the by-product, which includes the surface's relaxation afterwards, with no barrier searched for", "eV": {"r²SCAN+rVV10": 0.72, "HSE06-D3(BJ)": 0.69, "optB88-vdW": 0.78, "rev-vdW-DF2": 0.51, "ωB97M-V": 0.77}, "agreement": "The slab's 5 methods with dispersion agree on the sign, and span 0.27 eV, or 38% of r²SCAN+rVV10's value."}], "states": [{"state": "the path's start", "is": "a minimum", "energy_eV": -0.88, "lengths_Å": {"H147–O108": 2.79, "O146–Al73": 3.78, "O146–H147": 0.96, "O108–Al73": 1.81}, "bonded_neighbours_Å": {"Al73": "O108 1.81, O76 1.87, O57 1.87, O82 1.91, O85 1.94", "O108": "Si110 1.61, Al73 1.81", "O146": "H147 0.96, H148 1.00, Al63 2.19", "H147": "O146 0.96"}, "bader_charges_e": {"Al73": 2.6, "O108": -1.67, "O146": -1.27, "H147": 0.58, "sum over the atoms from the gas": -0.05}, "gap_eV": {"r²SCAN+rVV10": 3.69, "HSE06-D3(BJ)": 4.59}, "dipole_e_Å": 0.14, "other_bonds_since_the_reactants": "Al63–O146 formed"}, {"state": "the saddle", "is": "a saddle", "energy_eV": 0.3, "lengths_Å": {"H147–O108": 1.11, "O146–Al73": 1.94, "O146–H147": 1.35, "O108–Al73": 2.03}, "angles_deg": {"O146–H147–O108": 143, "Al73–O108–H147": 73, "H147–O146–Al73": 73, "O108–Al73–O146": 72}, "imaginary_wavenumber_per_cm": 340, "bonded_neighbours_Å": {"Al73": "O57 1.86, O76 1.92, O85 1.92, O146 1.94, O82 1.97, O108 2.03, H147 2.01", "O108": "H147 1.11, Si110 1.65, Al73 2.03", "O146": "H148 0.96, Al73 1.94", "H147": "O108 1.11, Al73 2.01"}, "bader_charges_e": {"Al73": 2.6, "O108": -1.57, "O146": -1.35, "H147": 0.63}, "gap_eV": {"r²SCAN+rVV10": 3.5, "HSE06-D3(BJ)": 4.39}, "dipole_e_Å": 0.08}, {"state": "the path's end", "is": "a minimum", "energy_eV": 0.27, "lengths_Å": {"H147–O108": 0.99, "O146–Al73": 1.86, "O146–H147": 1.82, "O108–Al73": 2.11}, "bonded_neighbours_Å": {"Al73": "O57 1.84, O146 1.86, O76 1.92, O85 1.93, O82 1.98, O108 2.11", "O108": "H147 0.99, Si110 1.68, Al73 2.11", "O146": "H148 0.96, Al73 1.86", "H147": "O108 0.99"}, "bader_charges_e": {"Al73": 2.6, "O108": -1.51, "O146": -1.41, "H147": 0.63}, "gap_eV": {"r²SCAN+rVV10": 3.69, "HSE06-D3(BJ)": 4.58}, "dipole_e_Å": 0.28}, {"state": "the surface after the step", "is": "a minimum", "lengths_Å": {"O146–Al73": 1.79}, "bonded_neighbours_Å": {"Al73": "O146 1.79, O76 1.88, O57 1.88, O82 1.90, O85 1.95", "O146": "H148 0.96, Al73 1.79"}, "bader_charges_e": {"Al73": 2.59, "O146": -1.41}, "gap_eV": {"r²SCAN+rVV10": 3.32, "HSE06-D3(BJ)": 4.21}, "band_edges_from_the_vacuum_eV": {"r²SCAN+rVV10": {"highest_filled": -5.32, "lowest_empty": -2.0}, "HSE06-D3(BJ)": {"highest_filled": -5.99, "lowest_empty": -1.78}}, "dipole_e_Å": -0.16}, {"state": "the leaving gas", "is": "a molecule of SiC₄H₁₃NO", "lengths_Å": {"H147–O108": 0.96}, "bonded_neighbours_Å": {"O108": "H147 0.96, Si110 1.65", "H147": "O108 0.96"}, "bader_charges_e": {"O108": -1.43, "H147": 0.58}, "homo_lumo_gap_eV": {"r²SCAN+rVV10": 4.87, "HSE06-D3(BJ)": 5.26}}], "vibrations_at_its_top": {"method": "r²SCAN+rVV10, harmonic, with imaginary wavenumbers written as negative", "moving_atoms": "C4H15AlNO3Si", "zero_point_energy_less_the_reactants_eV": 0.04, "wavenumbers_per_cm": [3788, 3600, 3106, 3105, 3103, 3094, 3092, 3090, 3046, 3039, 3016, 3013, 2955, 2948, 1888, 1519, 1500, 1486, 1472, 1466, 1458, 1450, 1446, 1441, 1437, 1342, 1277, 1271, 1265, 1175, 1144, 1120, 1062, 963, 935, 926, 849, 836, 817, 809, 802, 759, 732, 709, 693, 687, 600, 594, 589, 551, 464, 415, 405, 398, 378, 351, 323, 300, 283, 253, 248, 238, 228, 221, 202, 181, 153, 146, 134, 120, 95, 75, 58, 40, -314]}, "positions_Å": {"the saddle": "O57 2.72 8.58 13.03; Al73 2.94 8.43 14.86; O76 3.52 6.60 14.88; O82 1.06 8.01 15.22; O85 4.69 9.21 14.74; O108 3.21 8.50 16.88; Si110 2.41 7.82 18.16; C111 3.54 7.91 19.63; H112 3.06 7.56 20.55; H113 4.43 7.29 19.47; H114 3.89 8.94 19.81; C115 1.90 6.07 17.81; H116 1.65 5.54 18.74; H117 2.73 5.52 17.35; H118 1.04 6.01 17.15; C119 1.20 10.19 18.73; N120 0.96 8.78 18.37; C121 -0.03 8.19 19.28; H122 1.98 10.62 18.10; H123 1.51 10.30 19.78; H124 0.30 10.79 18.58; H125 -0.31 7.19 18.93; H126 -0.94 8.79 19.29; H127 0.33 8.12 20.31; O146 2.58 10.24 15.46; H147 2.92 9.51 16.55; H148 1.63 10.41 15.46", "the surface after the step": "O57 2.73 8.53 13.06; Al73 2.85 8.33 14.93; O76 3.50 6.56 14.88; O82 0.99 8.04 15.17; O85 3.91 9.97 14.90; O146 3.01 8.60 16.69; H148 3.04 7.85 17.28"}}, {"sort": "the group's removal with the co-reactant", "equation": "C₄H₁₂NSi* + H₂O → C₄H₁₃NOSi + H*", "reacting_bonds": {"where_the_path's_search_began": "with its proton passed on by an OH bonded to two Al, for the first molecule that was tried", "bonds_to_form": ["Si110–O146", "H147–O85", "H109–O108"], "bonds_to_break": ["O146–H147", "Si110–O108", "O85–H109"]}, "outcome": "Two saddles were found on the path. The product has a lower form, which a learned potential found and DFT relaxed, and the way to it wasn't calculated.", "doubts": ["Some of these results are doubtful; see the notes after them."], "values": [{"quantity": "barrier, from the bound molecule to the highest saddle", "eV": {"r²SCAN+rVV10": 1.95, "HSE06-D3(BJ)": 1.95, "optB88-vdW": 1.81, "rev-vdW-DF2": 1.76, "ωB97M-V": 1.96}, "agreement": "The slab's 5 methods with dispersion span 0.20 eV, or 10% of r²SCAN+rVV10's value."}, {"quantity": "energy of the highest saddle, from the reactants apart", "eV": {"r²SCAN+rVV10": 1.07, "HSE06-D3(BJ)": 1.22, "optB88-vdW": 1.04, "rev-vdW-DF2": 1.06, "ωB97M-V": 1.1}, "agreement": "The slab's 5 methods with dispersion agree on the sign, and span 0.18 eV, or 17% of r²SCAN+rVV10's value."}, {"quantity": "reaction energy with all the products on the surface, from the reactants apart", "eV": {"r²SCAN+rVV10": 0.36, "HSE06-D3(BJ)": 0.46, "optB88-vdW": 0.42, "rev-vdW-DF2": 0.42, "ωB97M-V": 0.39}, "agreement": "The slab's 5 methods with dispersion agree on the sign, and span 0.10 eV, or 28% of r²SCAN+rVV10's value."}, {"quantity": "reaction energy with the by-product in the gas, from the reactants apart", "eV": {"r²SCAN+rVV10": 1.16, "HSE06-D3(BJ)": 1.28, "optB88-vdW": 1.34, "rev-vdW-DF2": 1.11, "ωB97M-V": 1.24}, "agreement": "The slab's 5 methods with dispersion agree on the sign, and span 0.23 eV, or 20% of r²SCAN+rVV10's value."}, {"quantity": "the same, with the product in its settled form", "eV": {"r²SCAN+rVV10": 1.0, "HSE06-D3(BJ)": 1.11, "optB88-vdW": 1.17, "rev-vdW-DF2": 0.93, "ωB97M-V": 1.06}, "agreement": "The slab's 5 methods with dispersion agree on the sign, and span 0.24 eV, or 24% of r²SCAN+rVV10's value."}, {"quantity": "desorption energy of the by-product, which includes the surface's relaxation afterwards, with no barrier searched for", "eV": {"r²SCAN+rVV10": 0.8, "HSE06-D3(BJ)": 0.82, "optB88-vdW": 0.92, "rev-vdW-DF2": 0.69, "ωB97M-V": 0.85}, "agreement": "The slab's 5 methods with dispersion agree on the sign, and span 0.23 eV, or 29% of r²SCAN+rVV10's value."}], "notes": ["Where two minima follow each other on the path, the saddle between them wasn't located. They can differ in conformation or in bonding."], "states": [{"state": "saddle 2", "is": "a saddle", "energy_eV": 1.07, "lengths_Å": {"Si110–O146": 2.11, "H147–O85": 1.71, "H109–O108": 0.97, "O146–H147": 0.99, "Si110–O108": 1.81, "O85–H109": 2.21}, "angles_deg": {"H147–O146–Si110": 116, "O108–Si110–O146": 75, "O146–H147–O85": 163, "H109–O85–H147": 68, "Si110–O108–H109": 105, "O85–H109–O108": 96}, "imaginary_wavenumber_per_cm": 109, "bonded_neighbours_Å": {"O85": "Al83 1.74, Al73 1.77", "O108": "H109 0.97, Si110 1.81, Al73 2.05", "H109": "O108 0.97", "Si110": "N120 1.74, O108 1.81, O146 2.11, C115 1.87, C111 1.90", "O146": "H148 0.97, H147 0.99, Si110 2.11", "H147": "O146 0.99"}, "bader_charges_e": {"O85": -1.67, "O108": -1.44, "H109": 0.59, "Si110": 3.09, "O146": -1.31, "H147": 0.64}, "gap_eV": {"r²SCAN+rVV10": 3.51, "HSE06-D3(BJ)": 4.43}, "dipole_e_Å": 0.1, "other_bonds_since_the_reactants": "O74–Al83 parted"}, {"state": "the path's end", "is": "a minimum", "energy_eV": 0.36, "lengths_Å": {"Si110–O146": 1.68, "H147–O85": 0.98, "H109–O108": 0.96, "O146–H147": 1.88, "Si110–O108": 3.28, "O85–H109": 2.52}, "bonded_neighbours_Å": {"O85": "H147 0.98, Al83 1.89, Al73 1.92", "O108": "H109 0.96, Al73 1.79", "H109": "O108 0.96", "Si110": "O146 1.68, N120 1.72, C115 1.86, C111 1.87", "O146": "H148 0.97, Si110 1.68", "H147": "O85 0.98"}, "bader_charges_e": {"O85": -1.51, "O108": -1.41, "H109": 0.57, "Si110": 3.11, "O146": -1.47, "H147": 0.62}, "gap_eV": {"r²SCAN+rVV10": 3.33, "HSE06-D3(BJ)": 4.24}, "dipole_e_Å": -0.04}, {"state": "the surface after the step", "is": "a minimum", "lengths_Å": {"H147–O85": 0.97, "H109–O108": 0.96, "O85–H109": 2.73}, "bonded_neighbours_Å": {"O85": "H147 0.97, Al83 1.90, Al73 1.94", "O108": "H109 0.96, Al73 1.79", "H109": "O108 0.96", "H147": "O85 0.97"}, "bader_charges_e": {"O85": -1.49, "O108": -1.39, "H109": 0.55, "H147": 0.6}, "gap_eV": {"r²SCAN+rVV10": 3.26, "HSE06-D3(BJ)": 4.15}, "band_edges_from_the_vacuum_eV": {"r²SCAN+rVV10": {"highest_filled": -5.33, "lowest_empty": -2.07}, "HSE06-D3(BJ)": {"highest_filled": -6.0, "lowest_empty": -1.86}}, "dipole_e_Å": -0.21}, {"state": "the settled product", "bonded_neighbours_Å": {"O85": "H147 0.97, Al83 1.89, Al73 1.95", "O108": "H109 0.96, Al73 1.79", "H109": "O108 0.96", "H147": "O85 0.97"}, "bader_charges_e": {"O85": -1.5, "O108": -1.41, "H109": 0.56, "H147": 0.62}, "gap_eV": {"r²SCAN+rVV10": 3.32, "HSE06-D3(BJ)": 4.22}, "dipole_e_Å": -0.14}], "notes_on_the_results": {"doubts": ["The path's start lies 0.51 eV above the adsorbed complex. No path up to it was converged, so a higher saddle may lie there."]}}], "rates": {"about": "Rates are by transition-state theory, from each named method's energies on r²SCAN+rVV10's structures, with a value for each temperature. The spread is the range of the methods' logarithms. rev-vdW-DF2 and optB88-vdW are close kin, so their agreement shows little. Gases are ideal, with their translation, rigid rotation, symmetry number and spin. Calculated vibrations are r²SCAN+rVV10's harmonic ones, of the whole molecule and of the surface's light atoms that it engages. A small imaginary one counts as real, and any under 50 cm⁻¹ is raised to that. Estimated vibrations come from a rule of ours, which turns a gas's rigid motions into soft vibrations and is fitted to calculated ones, so their prefactors are only typical ones. On 919 calculated states, most of them outside that fit, it misses the free energy's thermal part by 12% on average (about 13-fold in a rate at 280 °C), and by far more with bulky ligands, so it's shifted to match a like calculated state where there is one. Every site is taken to cover 0.2 nm², to match the calculated one, to ignore its neighbours and to trap each molecule that strikes it while it's empty. Desorption follows from that by detailed balance. “At once” marks a constant over kT/h, about 10¹³ s⁻¹, where this theory fails and no spread is given. A reaction's rate is how fast an unreacted site is converted for good, if that were its only reaction. A layer's group that leaves as a molecule counts as lost only once it's in the gas. The rate includes the wait for a molecule, so it can't exceed the collisions, and methods that all reach that limit may still differ on the barrier. Tunnelling, other conformers and a weakly bound molecule's free gliding are left out, so the spread isn't the whole error. These are single steps on an ideal face, and not rates of growth.", "celsius": [150, 250, 350, 450], "gas_pressure_Pa": 10, "log10_collisions_with_a_site_per_second": [4.8, 4.7, 4.7, 4.7], "the_whole_molecule": {"vibrations": "calculated", "entropy_of_adsorption_J_per_mol_K_at_250_C_and_1_bar": -161, "desorption": {"log10_prefactor_per_second_at_250_C": 16.9, "arrhenius_activation_energy_eV_at_250_C": {"r²SCAN+rVV10": 0.77, "rev-vdW-DF2": 0.59, "optB88-vdW": 0.66, "HSE06-D3(BJ)": 0.62, "ωB97M-V": 0.76}, "log10_rate_constant_per_second": {"r²SCAN+rVV10": [7.7, 9.5, 10.7, 11.5], "rev-vdW-DF2": [9.9, 11.2, 12.1, 12.8], "optB88-vdW": [9.0, 10.6, 11.6, 12.3], "HSE06-D3(BJ)": [9.6, 11.0, 11.9, 12.6], "ωB97M-V": [7.9, 9.7, 10.8, 11.6], "spread": [2.2, 1.7, 1.4, 1.3]}}, "log10_share_of_sites_taken_if_it_did_not_react": {"r²SCAN+rVV10": [-3.0, -4.8, -6.0, -6.9], "rev-vdW-DF2": [-5.1, -6.5, -7.5, -8.1], "optB88-vdW": [-4.3, -5.8, -6.9, -7.6], "HSE06-D3(BJ)": [-4.8, -6.3, -7.2, -7.9], "ωB97M-V": [-3.2, -4.9, -6.1, -7.0], "spread": [2.1, 1.7, 1.5, 1.2]}}, "reactions": [{"equation": "C₄H₁₂NOSi* + H₂O → C₄H₁₃NOSi + OH*", "vibrations": "calculated", "over_its_transition_state_from_the_bound_molecule": {"log10_prefactor_per_second_at_250_C": 12.9, "arrhenius_activation_energy_eV_at_250_C": {"r²SCAN+rVV10": 1.1, "rev-vdW-DF2": 1.06, "optB88-vdW": 1.1, "HSE06-D3(BJ)": 1.12, "ωB97M-V": 1.19}, "log10_rate_constant_per_second": {"r²SCAN+rVV10": [-0.2, 2.3, 4.0, 5.3], "rev-vdW-DF2": [0.3, 2.7, 4.4, 5.5], "optB88-vdW": [-0.2, 2.3, 4.0, 5.3], "HSE06-D3(BJ)": [-0.4, 2.2, 3.9, 5.2], "ωB97M-V": [-1.2, 1.5, 3.3, 4.6], "spread": [1.5, 1.2, 1.1, 0.9]}}, "log10_reverse_rate_constant_per_second": {"r²SCAN+rVV10": ["at once", 12.9, 12.9, 12.8], "rev-vdW-DF2": ["at once", "at once", 13.0, 13.0], "optB88-vdW": ["at once", 13.0, 12.9, 12.9], "HSE06-D3(BJ)": [12.8, 12.8, 12.7, 12.7], "ωB97M-V": [12.0, 12.1, 12.2, 12.2], "spread": [null, null, 0.8, 0.8]}, "desorption_of_its_by_product": {"log10_rate_constant_per_second": {"r²SCAN+rVV10": [12.3, "at once", "at once", "at once"], "rev-vdW-DF2": ["at once", "at once", "at once", "at once"], "optB88-vdW": [11.5, "at once", "at once", "at once"], "HSE06-D3(BJ)": [12.7, "at once", "at once", "at once"], "ωB97M-V": [11.7, "at once", "at once", "at once"]}}, "log10_chance_that_a_colliding_molecule_reacts_before_it_leaves": {"r²SCAN+rVV10": [-8.8, -7.3, -6.7, -6.3], "rev-vdW-DF2": [-9.9, -8.6, -7.8, -7.2], "optB88-vdW": [-10.8, -8.5, -7.6, -7.0], "HSE06-D3(BJ)": [-10.3, -8.8, -8.0, -7.4], "ωB97M-V": [-9.7, -8.2, -7.5, -7.0], "spread": [2.0, 1.5, 1.3, 1.1]}, "log10_rate_per_site_per_second_if_it_were_the_only_reaction": {"r²SCAN+rVV10": [-4.0, -2.5, -2.0, -1.6], "rev-vdW-DF2": [-5.1, -3.9, -3.1, -2.6], "optB88-vdW": [-6.1, -3.8, -2.9, -2.4], "HSE06-D3(BJ)": [-5.5, -4.1, -3.3, -2.8], "ωB97M-V": [-4.9, -3.5, -2.8, -2.3], "spread": [2.1, 1.6, 1.3, 1.2]}}, {"equation": "C₄H₁₂NSi* + H₂O → C₄H₁₃NOSi + H*", "vibrations": "calculated and estimated", "over_its_transition_state_from_the_bound_molecule": {"log10_prefactor_per_second_at_250_C": 12.9, "log10_rate_constant_per_second": {"r²SCAN+rVV10": [-10.0, -5.6, -2.6, -0.5], "rev-vdW-DF2": [-7.7, -3.7, -1.1, 0.9], "optB88-vdW": [-8.3, -4.3, -1.5, 0.5], "HSE06-D3(BJ)": [-9.9, -5.5, -2.6, -0.4], "ωB97M-V": [-10.1, -5.7, -2.7, -0.5], "spread": [2.4, 2.0, 1.6, 1.4]}}, "log10_rate_per_site_per_second_if_it_were_the_only_reaction": {"r²SCAN+rVV10": [-13.0, -10.4, -8.6, -7.4], "rev-vdW-DF2": [-12.8, -10.3, -8.5, -7.2], "optB88-vdW": [-12.6, -10.1, -8.4, -7.1], "HSE06-D3(BJ)": [-14.7, -11.8, -9.8, -8.4], "ωB97M-V": [-13.3, -10.7, -8.8, -7.5], "spread": [2.1, 1.7, 1.4, 1.3]}}]}, "notes_on_the_results": {"doubts": ["The layer is crowded, in that its weakest molecule gains 0.3 eV less than a lone one in r²SCAN+rVV10. Any one molecule's loss can relieve that, so a fast loss may only thin the layer."]}, "run_times": ["r²SCAN+rVV10 relaxation, with the learned potential PET-MAD choosing the steps, 10 runs (128 to 148 atoms): 48 to 200 s each on 16 vCPUs (AMD EPYC).", "r²SCAN+rVV10 single point, with a search for lower electronic states, 19 runs (128 to 148 atoms): 44 to 212 s each on 16 vCPUs (AMD EPYC, Intel Xeon).", "r²SCAN+rVV10 relaxation of a molecule in the DFT code, with the learned potential PET-MAD choosing the steps, 3 runs (3 to 20 atoms): 14 to 58 s each on 8 vCPUs (AMD EPYC).", "r²SCAN+rVV10 single point of a molecule in the DFT code, with a search for lower electronic states, 3 runs (3 to 20 atoms): 15 to 67 s each on 8 vCPUs (AMD EPYC).", "search for the step's paths with the learned potential PET-MAD and D3(BJ), 2 runs (148 atoms): 5,960 to 6,024 s each on 32 vCPUs (AMD EPYC, Intel Xeon).", "r²SCAN+rVV10 search for saddles and their ends in the DFT code, with the learned potential PET-MAD choosing the steps, 2 runs (148 atoms): 523 to 1,352 s each on 16 vCPUs (AMD EPYC).", "anneals by molecular dynamics, and relaxations with a learned potential, and not DFT, 2 runs (128 atoms): 15 to 48 s each on one shared H100.", "rev-vdW-DF2 single point of a molecule in the DFT code, with a search for lower electronic states, 3 runs (3 to 20 atoms): 9 to 50 s each on 8 vCPUs (AMD EPYC).", "optB88-vdW single point of a molecule in the DFT code, with a search for lower electronic states, 3 runs (3 to 20 atoms): 16 to 30 s each on 8 vCPUs (AMD EPYC).", "HSE06-D3(BJ) single point of a molecule in the DFT code, with a search for lower electronic states (3 atoms): 10 s on 8 vCPUs (AMD EPYC).", "ωB97M-V single point of a molecule in the DFT code, with a search for lower electronic states (3 atoms): 44 s on 8 vCPUs (AMD EPYC).", "HSE06-D3(BJ) single point of a molecule in the DFT code, with a search for lower electronic states, 2 runs (20 atoms): 12 s each on one H200.", "ωB97M-V single point of a molecule in the DFT code, with a search for lower electronic states, 2 runs (20 atoms): 15 to 17 s each on one H200.", "rev-vdW-DF2 single point, with a search for lower electronic states, 2 runs (128 to 145 atoms): 43 to 78 s each on 16 vCPUs (AMD EPYC).", "optB88-vdW single point, with a search for lower electronic states, 2 runs (128 to 145 atoms): 65 to 68 s each on 16 vCPUs (AMD EPYC, Intel Xeon).", "HSE06-D3(BJ) single point, with a search for lower electronic states, 2 runs (128 to 145 atoms): 15 to 16 s each on one H200.", "ωB97M-V single point, with a search for lower electronic states, 2 runs (128 to 145 atoms): 24 to 25 s each on one H200.", "rev-vdW-DF2 single points on 4 structures in the DFT code, with a search for lower electronic states (148 atoms): 155 s on 16 vCPUs (AMD EPYC).", "optB88-vdW single points on 4 structures in the DFT code, with a search for lower electronic states (148 atoms): 151 s on 16 vCPUs (AMD EPYC).", "HSE06-D3(BJ) single points on 4 structures in the DFT code, with a search for lower electronic states (148 atoms): 70 s on one H200.", "ωB97M-V single points on 4 structures in the DFT code, with a search for lower electronic states (148 atoms): 104 s on one H200.", "rev-vdW-DF2 single points on 5 structures in the DFT code, with a search for lower electronic states (148 atoms): 227 s on 16 vCPUs (AMD EPYC).", "optB88-vdW single points on 5 structures in the DFT code, with a search for lower electronic states (148 atoms): 607 s on 16 vCPUs (Intel Xeon).", "HSE06-D3(BJ) single points on 5 structures in the DFT code, with a search for lower electronic states (148 atoms): 60 s on one H200.", "ωB97M-V single points on 5 structures in the DFT code, with a search for lower electronic states (148 atoms): 144 s on one H200.", "r²SCAN+rVV10 force constants by finite differences in the DFT code, 13 runs (128 to 148 atoms): 148 to 980 s each on 16 vCPUs (AMD EPYC, Intel Xeon).", "r²SCAN+rVV10 force constants by finite differences in the DFT code, 2 runs (3 to 20 atoms): 57 to 797 s each on 8 vCPUs (AMD EPYC)."]}